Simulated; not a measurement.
{"subject": "Diffusion of Cu in place of Ru, with one Ru vacancy, along the coincidence interface of RuAl(110) with Si-terminated 3C-SiC(111)", "series": ["Vacancies, alone or with a guest, diffusing along the coincidence interface of RuAl(110) with Si-terminated 3C-SiC(111), in which the moving element changes", "Diffusion of Cu in place of Ru, with one Ru vacancy, along interfaces of RuAl (CsCl type), in which the liner or cap changes"], "method": "Plane-wave PAW r²SCAN, at a cutoff of 450 eV, with no spin–orbit coupling, zero-point energy, tunnelling or entropy. The periodic cell has 316 sites and one defect, 12.3 Å from its images. Its size is fixed, as are the atoms at its second interface, 12.6 Å away through the RuAl and 10.4 Å on the other side. The perfect crystal's cell has 128 sites, and meshes that are about as dense. The perfect crystal's lowest form was also relaxed in r²SCAN in a cell of 432 sites. That changes its lowest energy by -0.15 eV in r²SCAN, and the segregation energies count from there. PBEsol and RPBE take r²SCAN's change. The perfect crystal's barriers are still the smaller cell's. A learned potential proposed the defect's forms and the hops between them, some of several atoms at once, from 4.5 Å into the RuAl, where heights are negative, to 1.0 Å beyond the interface. The guest wasn't tried on the sites of the SiC or inside that, where it may lie lower. An optimiser of ours then relaxed on r²SCAN's forces the forms that might be lowest, and the forms and saddles of the lowest routes, aiming at 0.03 eV/Å, on 3 k-points and with a Gaussian smearing of 0.25 eV. Those runs had no spin. It passed by those of the host's hops that the potential, corrected by the case's DFT results, put about 0.3 eV or more under their route's top. For some lesser hop it found only a path that stays under the route's top, and no saddle. Hops in which atoms pass from site to site in a ring round the cell, or that take an antisite about half its width from the rest of the defect, were left out. Each relaxed hop was traced from end to end, in steps that move no atom by more than about 1 Å, so a short one may have no points but its ends and its top. No frequencies were calculated. Each energy is a single point on 15 k-points, with a search for lower electronic states, extrapolated from a smearing of 0.15 eV. There the program solves a few k-points and interpolates to the rest, and the search's trials take a coarser mesh. The other methods are such single points on r²SCAN's deciding structures, on 15 k-points, scaled to their own volume of RuAl: PBEsol (390 eV, lengths × 0.9975) and RPBE (390 eV, lengths × 1.0131). Lengths, charges and moments are r²SCAN's. A route is a chain of hops that carries Cu on without end, at least partly along the named direction, and its migration barrier is its highest point over that defect's lowest form. A guest and its vacancy or extra atom travel together, within about half the cell's width, so routes on which they part are left out. Of the host's atoms only Ru was sent from site to site, so forms and routes with antisites weren't sought, though any that turned up count. They could raise or lower the barrier. Each migration barrier counts from the lowest state in its own cell, so where the interface binds the mover it can have a higher one than the crystal and still carry more.", "known_errors": "In random cases without a gap, a second search, twice as hard and on another potential, changed the easiest direction's value by 0.03 eV on average (2% of the mean value), and by over 0.1 eV in 4 of 32, and the other direction's by 0.02 eV on average (1% of the mean value), and by over 0.1 eV in 3 of 32. In tests, mostly of metals' grain boundaries, a new search in a cell of about twice the area changed the easiest direction's value by 0.15 eV on average (8% of the mean value), and by over 0.1 eV in 7 of 12, and the other direction's by 0.13 eV on average (6% of the mean value), and by over 0.1 eV in 3 of 11. One ordered boundary or interface at 0 K isn't a real one, which is more disordered and has many routes. ", "lab_check": "This sort missed its lab check, of activation energies along wires' interfaces. Differences between liners or caps were off by 0.39 eV, or 128% of their measured size. Real liners and caps are often amorphous, and ours are crystals.", "clean_interface": {"method": "r²SCAN", "surface_cells_of_wire_and_partner": [13, 20], "angle_between_their_shortest_lattice_vectors_deg": 16.1, "wire_strain_percent": 0, "partner_principal_strains_percent": [0.8, -1.3], "wire_thickness_A": 12.6, "partner_thickness_A": 10.4, "wire_atoms_in_a_full_layer": 26, "wire_atoms_added_at_the_interface": 0, "wires_outer_layers": [{"atoms": 26, "spacing_from_the_partners_first_layer_A": 2.27}], "pairs_across_the_interface": {"Al-C": {"shortest_A": 3.01}, "Al-Si": {"shortest_A": 2.57, "within_2.78_A": {"pairs_per_nm2": 5.5, "mean_A": 2.66}}, "Ru-C": {"shortest_A": 2.39, "within_2.66_A": {"pairs_per_nm2": 2.4, "mean_A": 2.45}}, "Ru-Si": {"shortest_A": 2.36, "within_3.08_A": {"pairs_per_nm2": 14.7, "mean_A": 2.55}}}, "work_of_separation_J_m2": 3.78, "work_of_parting_one_layer_within_the_wire_J_m2": 4.19, "found_by": "learned potentials' searches over translations and the number of the wire's formula units, with the lowest forms relaxed in r²SCAN. The orientation and termination were chosen, and the interface was kept sharp."}, "in_the_perfect_crystal": [{"defect": "Cu in place of Ru, with one Ru vacancy", "searched": {"PET-MAD": {"starts": 20, "forms": 6, "paths": 9}, "r²SCAN": {"forms": 6, "paths": 5}}, "forms": [{"form": "A", "Cu": {"neighbours_A": {"Al": [2.61, 2.61, 2.61, 2.61, 2.68, 2.68, 2.68, 2.68], "Ru": [2.89, 2.9, 2.9, 2.9, 2.9]}, "next_atom_beyond_those_A": 4.17, "Voronoi_volume_A3": 14.0, "from_the_nearest_Ru_site_A": 0.07, "Bader_charge_e": -0.76}, "emptiest_Ru_site_before_it_was_emptied": {"neighbours_A": {"Al": [2.58, 2.58, 2.58, 2.58, 2.58, 2.58, 2.58, 2.58], "Ru": [2.98, 2.98, 2.98, 2.98, 2.98, 2.98]}, "next_atom_beyond_those_A": 4.22, "Voronoi_volume_A3": 13.3}, "nearest_atom_to_that_site_now_A": 2.6, "Cu_to_that_A": 3.05, "over_the_lowest_form_eV": {"r²SCAN": 0.0}}, {"form": "B", "Cu": {"neighbours_A": {"Al": [2.64, 2.64, 2.64, 2.64, 2.64, 2.64, 2.64, 2.64], "Ru": [2.93, 2.93, 2.93, 2.93, 2.93, 2.93]}, "next_atom_beyond_those_A": 4.22, "Voronoi_volume_A3": 13.7, "from_the_nearest_Ru_site_A": 0.0, "Bader_charge_e": -0.67}, "emptiest_Ru_site_before_it_was_emptied": {"neighbours_A": {"Al": [2.58, 2.58, 2.58, 2.58, 2.58, 2.58, 2.58, 2.58], "Ru": [2.98, 2.98, 2.98, 2.98, 2.98, 2.98]}, "next_atom_beyond_those_A": 4.22, "Voronoi_volume_A3": 13.3}, "nearest_atom_to_that_site_now_A": 2.58, "Cu_to_that_A": 5.97, "over_the_lowest_form_eV": {"r²SCAN": 0.04}}, {"form": "C", "Cu": {"neighbours_A": {"Al": [2.64, 2.64, 2.64, 2.64, 2.64, 2.64, 2.64, 2.64], "Ru": [2.92, 2.93, 2.93, 2.93, 2.93, 2.93]}, "next_atom_beyond_those_A": 4.22, "Voronoi_volume_A3": 13.7, "from_the_nearest_Ru_site_A": 0.0, "Bader_charge_e": -0.71}, "emptiest_Ru_site_before_it_was_emptied": {"neighbours_A": {"Al": [2.58, 2.58, 2.58, 2.58, 2.58, 2.58, 2.58, 2.58], "Ru": [2.98, 2.98, 2.98, 2.98, 2.98, 2.98]}, "next_atom_beyond_those_A": 4.22, "Voronoi_volume_A3": 13.3}, "nearest_atom_to_that_site_now_A": 2.61, "Cu_to_that_A": 7.31, "over_the_lowest_form_eV": {"r²SCAN": 0.07}}, {"form": "D", "Cu": {"neighbours_A": {"Al": [2.63, 2.63, 2.64, 2.64, 2.64, 2.64, 2.64, 2.64], "Ru": [2.91, 2.91, 2.93, 2.94, 2.94, 2.94]}, "next_atom_beyond_those_A": 4.21, "Voronoi_volume_A3": 13.7, "from_the_nearest_Ru_site_A": 0.01, "Bader_charge_e": -0.7}, "emptiest_Ru_site_before_it_was_emptied": {"neighbours_A": {"Al": [2.58, 2.58, 2.58, 2.58, 2.58, 2.58, 2.58, 2.58], "Ru": [2.98, 2.98, 2.98, 2.98, 2.98, 2.98]}, "next_atom_beyond_those_A": 4.22, "Voronoi_volume_A3": 13.3}, "nearest_atom_to_that_site_now_A": 2.58, "Cu_to_that_A": 4.21, "over_the_lowest_form_eV": {"r²SCAN": 0.08}}], "main_hops": [{"hop": 1, "between_forms": ["A", "A"], "atoms_that_move_A": [["Cu", 3.12]], "Cu_at_the_top": {"neighbours_A": {"Al": [2.37, 2.37, 2.37, 2.37]}, "next_atom_beyond_those_A": 3.28, "Voronoi_volume_A3": 17.9, "Bader_charge_e": -0.85}, "top_over_its_two_ends_eV": {"r²SCAN": [1.79, 1.79]}, "top_over_the_lowest_form_eV": {"r²SCAN": 1.79}}, {"hop": 2, "between_forms": ["one that isn't listed", "D"], "atoms_that_move_A": [["Ru", 2.99]], "Ru_at_the_top": {"neighbours_A": {"Al": [2.38, 2.38, 2.38, 2.38]}, "next_atom_beyond_those_A": 3.29, "Voronoi_volume_A3": 17.6, "Bader_charge_e": -1.58}, "top_over_the_lowest_form_eV": {"r²SCAN": 2.25}}, {"hop": 3, "between_forms": ["A", "D"], "atoms_that_move_A": [["Ru", 2.94]], "Ru_at_the_top": {"neighbours_A": {"Al": [2.37, 2.37, 2.39, 2.39]}, "next_atom_beyond_those_A": 3.24, "Voronoi_volume_A3": 17.7, "Bader_charge_e": -1.61}, "top_over_its_two_ends_eV": {"r²SCAN": [2.27, 2.19]}, "top_over_the_lowest_form_eV": {"r²SCAN": 2.27}}], "lowest_route_in_any_direction": {"hops_in_a_repeat": 7, "repeat_A": 2.98, "highest_hop": 3, "migration_barrier_eV": {"r²SCAN": 2.27, "PBEsol": 2.35, "RPBE": 2.11}}}], "at_the_interface": [{"defect": "Cu in place of Ru, with one Ru vacancy", "searched": {"PET-MAD": {"starts": 292, "forms": 279, "paths": 751}, "r²SCAN": {"forms": 35, "paths": 24, "further_tops_looked_at": 12}}, "forms": [{"form": "A", "Cu": {"height_A": -3.3, "neighbours_A": {"Al": [2.61, 2.61, 2.62, 2.62, 2.63, 2.64, 2.67, 2.71], "Ru": [2.86, 2.9, 2.91, 2.94, 2.95]}, "next_atom_beyond_those_A": 4.16, "Voronoi_volume_A3": 14.0, "from_the_nearest_Ru_site_A": 0.12, "Bader_charge_e": -0.8, "moment_muB": -0.0}, "emptiest_Ru_site_before_it_was_emptied": {"height_A": -0.84, "neighbours_A": {"Si": [2.45, 2.54], "Al": [2.56, 2.65, 2.66, 2.69, 2.74, 2.83], "C": [2.6], "Ru": [3.07]}, "next_atom_beyond_those_A": 3.12, "Voronoi_volume_A3": 14.4}, "nearest_atom_to_that_site_now_A": 2.43, "Cu_to_that_A": 3.32, "over_the_lowest_form_eV": {"r²SCAN": 0.0}}, {"form": "B", "Cu": {"height_A": -1.23, "neighbours_A": {"Si": [2.38], "Al": [2.55, 2.56, 2.57, 2.6, 2.67, 2.69], "Ru": [2.83, 2.88, 2.9, 2.97]}, "next_atom_beyond_those_A": 3.32, "Voronoi_volume_A3": 14.1, "from_the_nearest_Ru_site_A": 0.19, "Bader_charge_e": -0.83, "moment_muB": -0.0}, "emptiest_Ru_site_before_it_was_emptied": {"height_A": -1.14, "neighbours_A": {"Si": [2.4], "Al": [2.55, 2.58, 2.58, 2.61, 2.63, 2.68], "Ru": [2.76, 3.01, 3.03, 3.04]}, "next_atom_beyond_those_A": 3.11, "Voronoi_volume_A3": 14.1}, "nearest_atom_to_that_site_now_A": 2.43, "Cu_to_that_A": 5.24, "over_the_lowest_form_eV": {"r²SCAN": 0.11}}, {"form": "C", "Cu": {"height_A": -1.2, "neighbours_A": {"Si": [2.38], "Al": [2.55, 2.59, 2.62, 2.64, 2.65, 2.67], "Ru": [2.78, 2.8, 2.84]}, "next_atom_beyond_those_A": 3.3, "Voronoi_volume_A3": 14.3, "from_the_nearest_Ru_site_A": 0.19, "Bader_charge_e": -0.87, "moment_muB": -0.0}, "emptiest_Ru_site_before_it_was_emptied": {"height_A": -3.32, "neighbours_A": {"Al": [2.47, 2.49, 2.54, 2.56, 2.57, 2.58, 2.58, 2.59], "Ru": [2.95, 2.96, 2.98, 3.02, 3.04, 3.07]}, "next_atom_beyond_those_A": 4.13, "Voronoi_volume_A3": 12.9}, "nearest_atom_to_that_site_now_A": 2.35, "Cu_to_that_A": 3.08, "over_the_lowest_form_eV": {"r²SCAN": 0.88}}, {"form": "D", "Cu": {"height_A": -3.36, "neighbours_A": {"Al": [2.53, 2.56, 2.57, 2.58, 2.59, 2.6, 2.67, 2.67], "Ru": [2.85, 2.88, 2.88, 2.94, 2.99]}, "next_atom_beyond_those_A": 4.12, "Voronoi_volume_A3": 13.4, "from_the_nearest_Ru_site_A": 0.05, "Bader_charge_e": -0.99, "moment_muB": -0.0}, "emptiest_Ru_site_before_it_was_emptied": {"height_A": -1.15, "neighbours_A": {"Si": [2.36], "Al": [2.55, 2.56, 2.59, 2.62, 2.65, 2.66], "Ru": [2.71]}, "next_atom_beyond_those_A": 2.99, "Voronoi_volume_A3": 14.1}, "nearest_atom_to_that_site_now_A": 2.36, "Cu_to_that_A": 3.07, "over_the_lowest_form_eV": {"r²SCAN": 0.93}}, {"form": "E", "Cu": {"height_A": -3.33, "neighbours_A": {"Al": [2.55, 2.59, 2.59, 2.59, 2.6, 2.63, 2.65, 2.68], "Ru": [2.82, 2.88, 2.89, 2.9, 3.06]}, "next_atom_beyond_those_A": 3.61, "Voronoi_volume_A3": 13.5, "from_the_nearest_Ru_site_A": 0.12, "Bader_charge_e": -0.83, "moment_muB": -0.0}, "emptiest_Ru_site_before_it_was_emptied": {"height_A": -1.12, "neighbours_A": {"Si": [2.4], "Al": [2.56, 2.57, 2.57, 2.57, 2.6, 2.61]}, "next_atom_beyond_those_A": 3.0, "Voronoi_volume_A3": 14.1}, "nearest_atom_to_that_site_now_A": 2.43, "Cu_to_that_A": 4.23, "over_the_lowest_form_eV": {"r²SCAN": 0.98}}, {"form": "F", "Cu": {"height_A": -3.34, "neighbours_A": {"Al": [2.59, 2.6, 2.62, 2.62, 2.63, 2.67, 2.67, 2.69], "Ru": [2.83, 2.9, 2.9, 2.91, 2.92]}, "next_atom_beyond_those_A": 4.14, "Voronoi_volume_A3": 13.9, "from_the_nearest_Ru_site_A": 0.11, "Bader_charge_e": -0.73, "moment_muB": -0.0}, "emptiest_Ru_site_before_it_was_emptied": {"height_A": -1.03, "neighbours_A": {"Si": [2.5, 2.67], "Al": [2.53, 2.54, 2.57, 2.59, 2.64, 2.65]}, "next_atom_beyond_those_A": 2.99, "Voronoi_volume_A3": 14.0}, "nearest_atom_to_that_site_now_A": 2.42, "Cu_to_that_A": 3.12, "over_the_lowest_form_eV": {"r²SCAN": 1.38}}], "main_hops": [{"hop": 1, "between_forms": ["D", "C"], "atoms_that_move_A": [["Cu", 3.11]], "Cu_at_the_top": {"height_A": -2.29, "neighbours_A": {"Al": [2.31, 2.33, 2.34, 2.35]}, "next_atom_beyond_those_A": 3.14, "Voronoi_volume_A3": 17.4, "Bader_charge_e": -0.97, "moment_muB": -0.0}, "top_over_its_two_ends_eV": {"r²SCAN": [2.16, 2.21]}, "top_over_the_lowest_form_eV": {"r²SCAN": 3.09}}, {"hop": 2, "between_forms": ["one that isn't listed", "one that isn't listed"], "atoms_that_move_A": [["Ru", 2.93]], "Ru_at_the_top": {"height_A": -2.21, "neighbours_A": {"Al": [2.37, 2.41, 2.43, 2.48]}, "next_atom_beyond_those_A": 3.14, "Voronoi_volume_A3": 18.4, "Bader_charge_e": -1.48, "moment_muB": -0.01}, "top_over_the_lowest_form_eV": {"r²SCAN": 3.3}}, {"hop": 3, "between_forms": ["E", "F"], "atoms_that_move_A": [["Ru", 2.78]], "Ru_at_the_top": {"height_A": -1.03, "neighbours_A": {"Al": [2.34, 2.39, 2.42], "Si": [2.45, 2.69]}, "next_atom_beyond_those_A": 3.04, "Voronoi_volume_A3": 17.7, "Bader_charge_e": -1.58, "moment_muB": 0.39}, "top_over_its_two_ends_eV": {"r²SCAN": [2.36, 1.96]}, "top_over_the_lowest_form_eV": {"r²SCAN": 3.34}}], "lowest_route_along_[001]": {"hops_in_a_repeat": 31, "repeat_A": {"[001]": 14.91, "[1-10]": 4.22}, "highest_hop": 3, "migration_barrier_eV": {"r²SCAN": 3.34, "PBEsol": 3.22, "RPBE": 3.03}}, "lowest_route_along_[1-10]": {"hops_in_a_repeat": 31, "repeat_A": {"[001]": 14.91, "[1-10]": 4.22}, "highest_hop": 3, "migration_barrier_eV": {"r²SCAN": 3.34, "PBEsol": 3.22, "RPBE": 3.03}}}], "result": {"in the perfect crystal": {"migration_barrier_eV": {"r²SCAN": 2.27, "PBEsol": 2.35, "RPBE": 2.11}}, "along [001]": {"migration_barrier_eV": {"r²SCAN": 3.34, "PBEsol": 3.22, "RPBE": 3.03}}, "along [1-10]": {"migration_barrier_eV": {"r²SCAN": 3.34, "PBEsol": 3.22, "RPBE": 3.03}}, "segregation_energy_eV_negative_if_bound": {"r²SCAN": -0.82, "PBEsol": -0.83, "RPBE": -0.77}, "easiest_top_over_the_lowest_state_in_the_perfect_crystal_eV": {"r²SCAN": 2.52, "PBEsol": 2.39, "RPBE": 2.26}, "easiest_direction_less_the_perfect_crystal_eV": {"r²SCAN": 1.07, "PBEsol": 0.88, "RPBE": 0.92}, "agreement": "The methods agree on the sign. In r²SCAN, PBEsol and RPBE the migration barrier is higher along the interface. They span 0.19 eV, or 18% of the largest.", "with_the_segregation_energy_counted": {"about": "That difference plus the segregation energy is the change in the activation energy of the flux that this defect carries, while it's dilute and in equilibrium with the perfect crystal. A strongly bound one soon fills its sites, and then gains less. Another defect may carry more.", "easiest_direction_less_the_perfect_crystal_eV": {"r²SCAN": 0.24, "PBEsol": 0.05, "RPBE": 0.15}, "agreement": "In r²SCAN and RPBE that flux has a higher activation energy along the interface. In PBEsol the difference is within 0.05 eV of zero. They span 0.19 eV, or 79% of the largest."}, "log10_rates": {"about": "The common logarithm of (kT/h) exp(−E/kT), per second, with that migration barrier as E. The prefactor is assumed, and entropies and correlation are left out, so it may be off by a few powers of ten. It's for a defect that is already there.", "at_100_C": {"easiest direction": {"r²SCAN": -32.2, "PBEsol": -30.6, "RPBE": -28.0, "spread": 4.2}, "perfect crystal": {"r²SCAN": -17.8, "PBEsol": -18.8, "RPBE": -15.6, "spread": 3.2}}, "at_400_C": {"easiest direction": {"r²SCAN": -11.9, "PBEsol": -11.0, "RPBE": -9.5, "spread": 2.4}, "perfect crystal": {"r²SCAN": -3.8, "PBEsol": -4.4, "RPBE": -2.7, "spread": 1.7}}}}, "structures": {"of": "Cu in place of Ru, with one Ru vacancy, at the interface, relaxed in r²SCAN", "cell_A": [[-8.9482, 8.4365, 0.0], [-5.9655, -12.6547, 0.0], [-0.5415, -0.1772, 22.9711]], "interface_at_z_A": 11.49, "symbols": "Al Al Al Al Al Al Al Al Al Al Al Al Al Si Si Si Si Si Si Si Si Si Si Si Si Si Si Si Si Si Si Si Si C C C C C C C C C C C C C C C C C C C C Ru Ru Ru Ru Ru Ru Ru Ru Ru Ru Ru Ru Ru Al Al Al Al Al Al Al Al Al Al Al Al Al Al Al Al Al Al Al Al Al Al Al Al Al Al Al Al Al Al Al Al Al Al Al Al Al Al Al Al Al Al Al Al Al Al Al Al Al Al Al Al Al Al Al Al Al Al Al Al Al Al Al Al Al Si Si Si Si Si Si Si Si Si Si Si Si Si Si Si Si Si Si Si Si C C C C C C C C C C C C C C C C C C C C Si Si Si Si Si Si Si Si Si Si Si Si Si Si Si Si Si Si Si Si C C C C C C C C C C C C C C C C C C C C Si Si Si Si Si Si Si Si Si Si Si Si Si Si Si Si Si Si Si Si C C C C C C C C C C C C C C C C C C C C Ru Ru Ru Ru Ru Ru Ru Ru Ru Ru Ru Ru Ru Ru Ru Ru Ru Ru Ru Ru Ru Ru Ru Ru Ru Ru Ru Ru Ru Ru Ru Ru Ru Ru Ru Ru Ru Ru Ru Ru Ru Ru Ru Ru Ru Ru Ru Ru Ru Ru Ru Ru Ru Ru Ru Ru Ru Ru Ru Ru Ru Ru Ru Cu", "lowest_form_A": [[4.0, 2.0, 22.81], [3.91, 6.07, 22.73], [6.94, -2.29, 22.86], [7.03, 1.98, 22.83], [7.07, 6.16, 22.79], [6.97, 10.38, 22.79], [9.92, -2.25, 22.89], [9.95, 1.86, 22.8], [10.06, 6.24, 22.85], [3.98, -2.22, 22.8], [12.89, 1.96, 22.82], [7.03, -6.48, 22.89], [0.99, 1.92, 22.87], [4.41, 6.72, 20.15], [10.4, -2.6, 20.2], [5.14, 9.6, 20.2], [11.1, 0.33, 20.18], [8.13, -0.46, 20.19], [-0.07, -0.06, 20.18], [11.87, 3.26, 20.25], [8.86, 2.47, 20.21], [5.89, 1.64, 20.21], [9.65, -5.54, 20.23], [6.62, -6.36, 20.2], [9.64, 5.47, 20.21], [6.62, 4.6, 20.21], [3.66, 3.75, 20.2], [7.4, -3.44, 20.25], [4.38, -4.24, 20.2], [7.38, 7.55, 20.23], [5.14, -1.35, 20.23], [2.13, -2.16, 20.19], [2.94, 0.76, 20.23], [11.64, -1.34, 20.79], [8.68, -2.14, 20.94], [12.36, 1.54, 20.82], [9.38, 0.8, 20.83], [6.4, -0.06, 20.77], [13.06, 4.59, 20.89], [10.1, 3.76, 20.86], [7.15, 2.91, 20.88], [4.17, 2.05, 20.76], [7.91, -5.15, 20.81], [10.87, 6.75, 20.86], [7.9, 5.81, 20.84], [4.9, 5.03, 20.8], [1.95, 4.15, 20.78], [5.67, -3.04, 20.84], [8.62, 8.82, 20.77], [5.66, 7.93, 20.79], [3.4, -0.95, 20.83], [6.34, 10.91, 20.83], [1.18, 1.15, 20.88], [2.56, -0.13, 22.76], [2.34, 4.07, 22.87], [5.43, -4.34, 22.7], [5.54, -0.12, 22.68], [5.48, 4.14, 22.74], [5.53, 8.17, 22.89], [8.44, -4.4, 22.74], [8.53, -0.26, 22.64], [8.54, 4.11, 22.5], [8.48, 8.36, 22.82], [11.59, -0.19, 22.7], [11.43, 4.07, 22.62], [-0.46, -0.21, 22.61], [4.58, 4.23, 1.9], [4.46, 8.47, 1.96], [7.55, 0.03, 1.83], [7.55, 4.24, 1.85], [7.57, 8.46, 1.99], [1.56, 0.01, 1.9], [10.53, 0.01, 1.84], [10.5, 4.23, 1.85], [4.6, -4.2, 1.91], [4.51, 0.04, 1.91], [13.52, 4.21, 1.89], [7.5, -4.2, 1.86], [10.44, -4.21, 1.98], [4.54, 6.34, 4.03], [13.49, 2.11, 4.0], [7.54, 2.12, 3.98], [7.52, 6.35, 3.97], [7.51, 10.54, 4.0], [1.56, 2.12, 4.03], [10.52, 2.12, 4.0], [10.51, 6.33, 4.01], [4.55, -2.1, 4.01], [4.54, 2.13, 3.99], [7.55, -6.34, 4.03], [7.51, -2.09, 4.01], [10.52, -2.11, 4.06], [4.54, 8.42, 6.12], [13.5, 4.21, 6.12], [7.53, 4.22, 6.07], [7.52, 8.44, 6.08], [1.54, 0.01, 6.11], [10.48, -4.22, 6.06], [10.52, 4.21, 6.07], [4.55, -4.22, 6.08], [4.55, 0.01, 6.06], [4.59, 4.23, 6.03], [7.54, -4.23, 6.11], [7.54, 0.01, 6.06], [10.51, -0.02, 6.12], [13.5, 2.1, 8.36], [7.53, -6.36, 8.25], [7.54, 6.33, 8.24], [7.53, 10.58, 8.29], [1.55, 2.07, 8.27], [10.48, -2.08, 8.27], [10.48, 6.32, 8.1], [4.57, -2.12, 8.15], [4.58, 2.1, 8.22], [4.61, 6.38, 8.29], [7.51, -2.14, 8.28], [7.52, 2.11, 8.13], [10.52, 2.06, 8.24], [13.42, 4.23, 10.26], [7.48, -4.32, 10.2], [7.57, 8.48, 10.21], [1.69, 0.09, 10.19], [10.37, -4.25, 10.35], [10.46, -0.1, 10.18], [4.52, -4.23, 10.1], [4.61, 0.13, 10.2], [4.66, 4.24, 10.24], [4.64, 8.36, 10.24], [7.4, -0.02, 10.18], [7.63, 4.23, 10.18], [10.46, 4.06, 10.28], [9.52, -5.54, 12.59], [6.61, -6.32, 12.6], [10.39, -2.55, 12.61], [7.31, -3.36, 12.65], [4.34, -4.26, 12.68], [11.05, 0.43, 12.66], [8.12, -0.4, 12.68], [5.16, -1.28, 12.58], [2.17, -2.15, 12.55], [11.79, 3.44, 12.7], [8.84, 2.57, 12.58], [5.87, 1.68, 12.62], [2.91, 0.94, 12.6], [-0.1, 0.04, 12.61], [9.55, 5.55, 12.62], [6.57, 4.71, 12.65], [3.59, 3.65, 12.63], [7.29, 7.48, 12.62], [4.51, 6.68, 12.53], [5.1, 9.66, 12.67], [7.82, -5.05, 13.29], [10.84, 6.74, 13.34], [8.62, -2.12, 13.21], [5.59, -2.98, 13.3], [8.56, 8.81, 13.25], [9.35, 0.86, 13.3], [6.38, -0.01, 13.29], [3.4, -0.83, 13.18], [6.38, 10.95, 13.17], [10.07, 3.84, 13.29], [7.11, 2.98, 13.26], [4.17, 2.06, 13.39], [1.16, 1.25, 13.3], [13.08, 4.64, 13.28], [7.84, 5.88, 13.38], [4.82, 4.99, 13.28], [1.86, 4.17, 13.24], [5.6, 8.0, 13.33], [11.64, -1.28, 13.16], [12.32, 1.7, 13.22], [1.89, 4.18, 15.15], [7.84, -5.07, 15.17], [11.61, -1.3, 15.1], [8.62, -2.14, 15.16], [5.62, -2.98, 15.19], [12.31, 1.68, 15.17], [9.34, 0.84, 15.17], [6.37, -0.02, 15.17], [3.39, -0.86, 15.12], [13.08, 4.63, 15.18], [10.08, 3.81, 15.17], [7.11, 2.95, 15.16], [4.15, 2.08, 15.22], [1.15, 1.24, 15.17], [10.85, 6.73, 15.2], [7.86, 5.88, 15.22], [4.85, 5.01, 15.16], [8.59, 8.82, 15.15], [5.61, 7.99, 15.18], [6.37, 10.93, 15.13], [9.11, -3.83, 15.79], [6.13, -4.66, 15.83], [9.87, -0.88, 15.74], [6.88, -1.72, 15.78], [3.87, -2.56, 15.77], [10.6, 2.1, 15.78], [7.62, 1.25, 15.8], [4.64, 0.37, 15.81], [1.64, -0.46, 15.76], [11.35, 5.03, 15.82], [8.36, 4.19, 15.83], [5.39, 3.34, 15.82], [2.4, 2.5, 15.8], [8.36, -6.77, 15.8], [9.11, 7.15, 15.82], [6.1, 6.29, 15.8], [3.12, 5.45, 15.77], [6.86, 9.25, 15.78], [3.87, 8.42, 15.76], [13.58, 2.92, 15.76], [3.14, 5.44, 17.66], [9.12, -3.84, 17.7], [3.88, 8.4, 17.66], [9.87, -0.89, 17.65], [6.89, -1.73, 17.69], [13.58, 2.9, 17.68], [10.6, 2.08, 17.68], [7.62, 1.23, 17.68], [4.64, 0.37, 17.7], [8.37, -6.78, 17.68], [11.35, 5.03, 17.7], [8.37, 4.19, 17.71], [5.39, 3.34, 17.69], [2.41, 2.49, 17.69], [6.13, -4.66, 17.71], [9.11, 7.15, 17.69], [6.13, 6.28, 17.68], [3.88, -2.57, 17.67], [6.87, 9.23, 17.68], [1.65, -0.47, 17.66], [10.36, -2.57, 18.3], [7.4, -3.41, 18.34], [11.1, 0.38, 18.28], [8.14, -0.47, 18.29], [5.14, -1.33, 18.32], [11.85, 3.32, 18.34], [8.87, 2.49, 18.32], [5.9, 1.64, 18.31], [2.9, 0.78, 18.31], [6.64, -6.37, 18.32], [9.63, 5.46, 18.33], [6.64, 4.59, 18.32], [3.66, 3.75, 18.29], [9.63, -5.54, 18.32], [4.39, -4.25, 18.3], [7.38, 7.53, 18.31], [4.39, 6.7, 18.27], [2.14, -2.15, 18.29], [5.13, 9.65, 18.29], [-0.09, -0.04, 18.29], [3.04, 2.15, 1.89], [3.05, 6.32, 1.9], [6.02, -2.06, 1.89], [6.05, 2.13, 1.86], [6.02, 6.4, 1.82], [6.03, 10.53, 1.83], [9.0, -2.09, 1.93], [9.04, 2.13, 1.84], [9.04, 6.34, 1.85], [3.06, -2.09, 1.9], [11.98, 2.15, 1.87], [12.02, 6.31, 1.91], [9.01, -6.33, 1.91], [3.06, 4.23, 4.01], [11.98, 0.0, 4.01], [6.04, 0.02, 3.97], [6.06, 4.24, 3.95], [6.02, 8.44, 4.0], [0.08, -0.0, 4.0], [9.03, 0.01, 3.96], [9.02, 4.22, 3.96], [9.04, 8.44, 4.0], [3.04, 0.01, 4.0], [12.01, 4.22, 3.99], [6.05, -4.22, 3.99], [8.98, -4.22, 4.0], [3.06, 6.29, 6.23], [12.02, 2.1, 6.15], [6.03, 2.12, 6.09], [6.04, 6.35, 6.13], [6.02, 10.54, 6.15], [9.03, -6.32, 6.17], [9.04, 2.1, 6.1], [9.0, 6.33, 6.08], [3.03, -2.09, 6.1], [3.06, 2.15, 6.15], [12.02, 6.31, 6.11], [6.05, -2.11, 6.11], [9.01, -2.12, 6.14], [12.02, -0.01, 8.28], [11.98, 4.16, 8.24], [5.99, 4.25, 8.18], [6.06, 8.48, 8.25], [0.06, -0.05, 8.25], [9.09, -4.18, 8.27], [9.05, 4.19, 8.15], [8.99, 8.46, 8.16], [3.08, 0.02, 8.18], [6.06, -4.24, 8.17], [6.04, -0.02, 8.14], [9.0, -0.04, 8.22], [12.04, 1.84, 10.88], [11.91, 6.28, 10.33], [6.12, 6.3, 10.54], [6.11, 10.76, 10.79], [9.03, -6.38, 10.38], [8.84, -2.1, 10.84], [9.17, 6.28, 10.31], [3.13, -2.09, 10.35], [3.1, 2.27, 10.41], [5.87, -2.11, 10.38], [6.11, 2.13, 10.29], [8.95, 2.06, 10.27], [3.05, 4.21, 8.19]], "top_of_the_easiest_route_A": [[4.0, 2.0, 22.81], [3.91, 6.07, 22.73], [6.94, -2.29, 22.86], [7.03, 1.98, 22.83], [7.07, 6.16, 22.79], [6.97, 10.38, 22.79], [9.92, -2.25, 22.89], [9.95, 1.86, 22.8], [10.06, 6.24, 22.85], [3.98, -2.22, 22.8], [12.89, 1.96, 22.82], [7.03, -6.48, 22.89], [0.99, 1.92, 22.87], [4.41, 6.72, 20.15], [10.4, -2.6, 20.2], [5.14, 9.6, 20.2], [11.1, 0.33, 20.18], [8.13, -0.46, 20.19], [-0.07, -0.06, 20.18], [11.87, 3.26, 20.25], [8.86, 2.47, 20.21], [5.89, 1.64, 20.21], [9.65, -5.54, 20.23], [6.62, -6.36, 20.2], [9.64, 5.47, 20.21], [6.62, 4.6, 20.21], [3.66, 3.75, 20.2], [7.4, -3.44, 20.25], [4.38, -4.24, 20.2], [7.38, 7.55, 20.23], [5.14, -1.35, 20.23], [2.13, -2.16, 20.19], [2.94, 0.76, 20.23], [11.64, -1.34, 20.79], [8.68, -2.14, 20.94], [12.36, 1.54, 20.82], [9.38, 0.8, 20.83], [6.4, -0.06, 20.77], [13.06, 4.59, 20.89], [10.1, 3.76, 20.86], [7.15, 2.91, 20.88], [4.17, 2.05, 20.76], [7.91, -5.15, 20.81], [10.87, 6.75, 20.86], [7.9, 5.81, 20.84], [4.9, 5.03, 20.8], [1.95, 4.15, 20.78], [5.67, -3.04, 20.84], [8.62, 8.82, 20.77], [5.66, 7.93, 20.79], [3.4, -0.95, 20.83], [6.34, 10.91, 20.83], [1.18, 1.15, 20.88], [2.56, -0.13, 22.76], [2.34, 4.07, 22.87], [5.43, -4.34, 22.7], [5.54, -0.12, 22.68], [5.48, 4.14, 22.74], [5.53, 8.17, 22.89], [8.44, -4.4, 22.74], [8.53, -0.26, 22.64], [8.54, 4.11, 22.5], [8.48, 8.36, 22.82], [11.59, -0.19, 22.7], [11.43, 4.07, 22.62], [-0.46, -0.21, 22.61], [4.59, 4.23, 1.9], [4.46, 8.46, 1.96], [7.55, 0.03, 1.83], [7.56, 4.24, 1.85], [7.57, 8.46, 1.99], [1.56, 0.01, 1.9], [10.53, 0.01, 1.84], [10.5, 4.23, 1.86], [4.6, -4.2, 1.91], [4.51, 0.04, 1.91], [13.52, 4.21, 1.89], [7.5, -4.2, 1.86], [10.44, -4.21, 1.98], [4.56, 6.34, 4.01], [13.49, 2.11, 4.01], [7.55, 2.12, 3.98], [7.51, 6.35, 3.97], [7.51, 10.54, 4.0], [1.56, 2.12, 4.0], [10.52, 2.12, 4.0], [10.52, 6.32, 4.0], [4.55, -2.1, 4.01], [4.56, 2.13, 3.96], [7.54, -6.34, 4.0], [7.52, -2.1, 4.01], [10.52, -2.12, 4.04], [4.54, 8.44, 6.13], [13.51, 4.2, 6.14], [7.51, 4.21, 6.09], [7.52, 8.44, 6.07], [1.56, -0.0, 6.1], [10.48, -4.22, 6.04], [10.52, 4.21, 6.09], [4.57, -4.24, 6.08], [4.55, -0.01, 6.06], [4.6, 4.24, 6.03], [7.56, -4.23, 6.11], [7.54, -0.0, 6.06], [10.52, -0.01, 6.13], [13.52, 2.11, 8.33], [7.6, -6.37, 8.22], [7.53, 6.3, 8.24], [7.56, 10.52, 8.25], [1.59, 2.08, 8.04], [10.49, -2.04, 8.25], [10.48, 6.3, 8.07], [4.58, -2.16, 8.14], [4.55, 2.07, 8.15], [4.6, 6.39, 8.3], [7.54, -2.15, 8.27], [7.5, 2.1, 8.11], [10.51, 2.06, 8.25], [13.48, 4.23, 10.28], [7.52, -4.34, 10.19], [7.59, 8.41, 10.2], [1.76, -0.28, 10.24], [10.54, -4.01, 10.35], [10.43, -0.04, 10.18], [4.58, -4.3, 10.09], [4.6, 0.07, 10.17], [4.51, 4.26, 10.3], [4.68, 8.41, 10.24], [7.37, -0.02, 10.18], [7.6, 4.22, 10.2], [10.45, 4.02, 10.29], [9.65, -5.53, 12.58], [6.6, -6.31, 12.55], [10.46, -2.53, 12.61], [7.33, -3.34, 12.62], [4.32, -4.24, 12.66], [11.04, 0.44, 12.71], [8.12, -0.39, 12.68], [5.15, -1.27, 12.57], [2.17, -2.18, 12.56], [11.76, 3.44, 12.71], [8.81, 2.57, 12.59], [5.84, 1.7, 12.57], [2.8, 0.93, 12.57], [-0.11, -0.04, 12.69], [9.54, 5.55, 12.62], [6.57, 4.74, 12.66], [3.65, 3.78, 12.69], [7.27, 7.47, 12.63], [4.39, 6.67, 12.57], [5.08, 9.63, 12.71], [7.88, -5.06, 13.19], [10.85, 6.75, 13.32], [8.63, -2.11, 13.2], [5.6, -2.98, 13.27], [8.54, 8.79, 13.26], [9.34, 0.87, 13.31], [6.37, 0.0, 13.27], [3.37, -0.83, 13.18], [6.38, 10.91, 13.21], [10.05, 3.84, 13.29], [7.08, 2.99, 13.26], [4.1, 2.08, 13.29], [1.09, 1.22, 13.34], [13.07, 4.64, 13.27], [7.85, 5.89, 13.4], [4.85, 5.04, 13.36], [1.9, 4.2, 13.29], [5.57, 7.97, 13.32], [11.6, -1.24, 13.29], [12.31, 1.71, 13.24], [1.9, 4.19, 15.17], [7.86, -5.07, 15.12], [11.59, -1.28, 15.18], [8.62, -2.13, 15.15], [5.62, -2.98, 15.17], [12.31, 1.68, 15.19], [9.33, 0.84, 15.19], [6.37, -0.01, 15.15], [3.38, -0.86, 15.11], [13.07, 4.64, 15.17], [10.07, 3.81, 15.18], [7.1, 2.95, 15.16], [4.12, 2.08, 15.17], [1.13, 1.24, 15.2], [10.85, 6.74, 15.19], [7.86, 5.89, 15.23], [4.87, 5.03, 15.21], [8.59, 8.81, 15.16], [5.6, 7.98, 15.19], [6.37, 10.92, 15.16], [9.11, -3.82, 15.78], [6.14, -4.66, 15.8], [9.85, -0.87, 15.78], [6.88, -1.72, 15.77], [3.87, -2.56, 15.76], [10.59, 2.1, 15.8], [7.61, 1.25, 15.79], [4.63, 0.38, 15.79], [1.64, -0.47, 15.77], [11.35, 5.04, 15.81], [8.35, 4.19, 15.83], [5.37, 3.33, 15.81], [2.39, 2.49, 15.8], [8.35, -6.76, 15.8], [9.12, 7.15, 15.82], [6.11, 6.3, 15.83], [3.13, 5.46, 15.81], [6.86, 9.24, 15.79], [3.87, 8.43, 15.79], [13.58, 2.92, 15.77], [3.14, 5.44, 17.68], [9.12, -3.84, 17.69], [3.88, 8.4, 17.68], [9.86, -0.89, 17.67], [6.88, -1.73, 17.68], [13.58, 2.91, 17.69], [10.6, 2.08, 17.69], [7.62, 1.24, 17.68], [4.64, 0.38, 17.69], [8.36, -6.77, 17.68], [11.35, 5.03, 17.7], [8.36, 4.19, 17.71], [5.38, 3.33, 17.69], [2.41, 2.49, 17.69], [6.14, -4.66, 17.7], [9.12, 7.15, 17.7], [6.13, 6.28, 17.7], [3.88, -2.57, 17.66], [6.87, 9.23, 17.69], [1.65, -0.47, 17.67], [10.36, -2.57, 18.31], [7.4, -3.41, 18.33], [11.09, 0.38, 18.29], [8.13, -0.47, 18.3], [5.14, -1.32, 18.31], [11.85, 3.33, 18.34], [8.87, 2.49, 18.32], [5.9, 1.64, 18.31], [2.9, 0.78, 18.31], [6.63, -6.37, 18.32], [9.62, 5.45, 18.33], [6.63, 4.59, 18.32], [3.65, 3.75, 18.3], [9.62, -5.54, 18.32], [4.4, -4.24, 18.3], [7.38, 7.54, 18.32], [4.39, 6.7, 18.28], [2.14, -2.15, 18.29], [5.14, 9.65, 18.3], [-0.09, -0.04, 18.29], [3.05, 2.15, 1.88], [3.05, 6.32, 1.9], [6.02, -2.06, 1.89], [6.06, 2.12, 1.85], [6.02, 6.39, 1.82], [6.03, 10.53, 1.84], [9.0, -2.09, 1.93], [9.04, 2.12, 1.84], [9.04, 6.34, 1.85], [3.06, -2.09, 1.9], [11.99, 2.14, 1.87], [12.02, 6.3, 1.9], [9.01, -6.34, 1.9], [3.06, 4.23, 4.01], [11.98, 0.0, 4.01], [6.05, 0.01, 3.97], [6.07, 4.24, 3.95], [6.02, 8.45, 4.01], [0.07, -0.01, 4.0], [9.04, 0.01, 3.96], [9.02, 4.22, 3.97], [9.04, 8.44, 4.0], [3.05, 0.0, 4.0], [12.01, 4.21, 4.0], [6.06, -4.22, 3.99], [8.98, -4.22, 4.0], [3.07, 6.31, 6.18], [12.01, 2.1, 6.16], [6.03, 2.1, 6.06], [6.04, 6.34, 6.14], [6.03, 10.55, 6.16], [9.02, -6.34, 6.11], [9.04, 2.1, 6.1], [8.99, 6.31, 6.07], [3.05, -2.11, 6.1], [3.09, 2.14, 6.09], [12.03, 6.3, 6.1], [6.06, -2.12, 6.1], [9.02, -2.12, 6.15], [12.03, 0.02, 8.28], [12.01, 4.17, 8.28], [5.93, 4.21, 8.23], [6.08, 8.47, 8.25], [0.12, -0.03, 8.32], [9.15, -4.22, 8.31], [9.03, 4.18, 8.16], [9.02, 8.42, 8.16], [3.06, 0.0, 8.21], [6.1, -4.28, 8.18], [6.03, -0.04, 8.13], [8.98, -0.04, 8.21], [12.0, 1.87, 10.89], [11.97, 6.25, 10.26], [6.17, 6.29, 10.53], [6.07, 10.7, 10.82], [8.87, -2.08, 10.83], [9.21, 6.24, 10.31], [3.19, -2.23, 10.37], [1.56, 2.04, 10.45], [3.1, 6.36, 10.45], [5.9, -2.14, 10.37], [6.0, 2.13, 10.23], [8.89, 2.06, 10.28], [3.06, 4.28, 8.15]]}, "run_times": ["search for forms and paths on the learned potential PET-MAD (315 atoms): 22,280 s on 16 vCPUs (AMD EPYC 9755).", "r²SCAN relaxations of forms, paths and saddles in the DFT code, 21 runs (315 atoms): 13 to 242 s each on one H100.", "force constants on the learned potential PET-MAD, from which DFT's optimiser starts, 16 runs (315 atoms): 269 to 1,320 s each on 8 vCPUs (AMD EPYC 9755).", "search for forms and paths on the learned potential PET-MAD, 14 runs (127 to 315 atoms): 3 to 1,171 s each on 8 vCPUs (AMD EPYC, AMD EPYC 9755, Intel Xeon).", "r²SCAN single point, with a search for lower electronic states, in the DFT code, 19 runs (127 to 432 atoms): 33 to 190 s each on one H100.", "PBEsol stresses of the perfect crystal, for its lattice, in the DFT code (2 atoms): 5 s on 16 vCPUs (AMD EPYC).", "PBEsol single point, with a search for lower electronic states, in the DFT code, 8 runs (127 to 315 atoms): 19 to 33 s each on one H100.", "RPBE stresses of the perfect crystal, for its lattice, in the DFT code (2 atoms): 5 s on 16 vCPUs (AMD EPYC).", "RPBE single point, with a search for lower electronic states, in the DFT code, 7 runs (127 to 315 atoms): 20 to 45 s each on one H100.", "r²SCAN single point, with a search for lower electronic states, in the DFT code, 2 runs (128 to 316 atoms): 28 to 113 s each on one H200.", "PBEsol single point, with a search for lower electronic states, in the DFT code (316 atoms): 36 s on one H200.", "RPBE single point, with a search for lower electronic states, in the DFT code, 2 runs (128 to 316 atoms): 21 to 36 s each on one H200.", "r²SCAN relaxations of forms, paths and saddles in the DFT code, 10 runs (127 atoms): 204 to 575 s each on 8 vCPUs (AMD EPYC, AMD EPYC 9755).", "r²SCAN relaxation (127 atoms): 112 s on 8 vCPUs (AMD EPYC).", "r²SCAN relaxation (431 atoms): 20 s on one H100."]}